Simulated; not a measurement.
{"formula": "Au2InSb", "space_group": "R-3m", "property": "band gap", "method": {"name": "HSE06, without phonons or spin–orbit coupling, but for the values that name the coupling", "program": "dft", "known_error": "In our tests HSE06 closed several narrow gaps, of up to 0.3 eV, and an optical one of 0.75 eV. A zero can also be false where the real crystal has a lower symmetry."}, "values": {"band_gap_eV": 0.0, "band_gap_with_spin_orbit_eV": 0.0}, "structure": {"cell": {"a": 4.107, "c": 18.857}, "sites": [["Au", "6c", 0, 0, 0.2502], ["In", "3a", 0, 0, 0], ["Sb", "3b", 0, 0, 0.5]], "relaxed_in": "r²SCAN", "starting_structure": "a calculated one from the Alexandria database"}, "ground_state": {"method": "r²SCAN", "program": "dft", "energy_above_hull_meV_per_atom": 66, "band_gap_eV": 0.0, "band_gap_with_spin_orbit_eV": 0.0, "magnetic_order": "none"}, "notes_on_the_results": {"notes": ["When HSE06 is made self-consistent with spin–orbit coupling, there is still no gap.", "The remaining notes are on the crystal's structure and ground state.", "The crystal lies 66 meV per atom above another structure of this formula, one built by analogy with a form of Pt₂InSb, in space group P-6m2."]}, "run_times": {"this_property": ["HSE06 single point with band energies (4 atoms, 196 k-points, bands at 6 k-points): 20 s on 16 vCPUs (Intel Xeon).", "r²SCAN+SOC single point with band energies (4 atoms, 320 k-points, with a search for the band edges over many further k-points): 14 s on 16 vCPUs (Intel Xeon).", "HSE06+SOC single point with band energies (4 atoms, 196 k-points, bands at 3 k-points): 65 s on 16 vCPUs (AMD EPYC).", "Together these used 26 vCPU-minutes."]}}